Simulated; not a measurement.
{"formula": "Nb2Rh2GaSb", "space_group": "I-42d", "property": "Seebeck coefficient against doping and temperature", "of": {"carriers": "holes"}, "method": {"name": "Boltzmann equation at a constant relaxation time, on HSE06's bands with spin–orbit coupling, as our own script fitted them to its levels and r²SCAN's", "program": "The DFT code and BoltzTraP2 26.3.1", "known_error": "In our tests on 16 doped crystals with gaps under 1 eV in r²SCAN, it missed 66 measured coefficients by 20 μV/K in the median, and nine in ten by under 70."}, "notes": ["BoltzTraP2 interpolated the bands from 128 k-points that symmetry leaves distinct, and misses further points near the edges by about 1 meV.", "In an intermetallic compound of a transition metal, HSE06 can make the gap far too wide.", "Each mass is that of one parabolic band with as many holes and the same conductivity or Seebeck coefficient. Those are of the holes alone, and count the undoped crystal's own among them.", "The values without an axis are for grains of all orientations side by side.", "While one sign of carrier conducts, the coefficient depends on how the relaxation time changes with energy, and not on its length. The second set of values has scattering in proportion to the density of states, which in doped crystals missed measurements by more, nearly always falling short, and sometimes had the wrong sign.", "The highest power factor is sought among the dopings of 10¹⁷ to 10²¹ per cm³ that give the coefficient the carriers' own sign, and leave the Fermi level within 0.5 eV of the gap.", "Doping only moves the Fermi level in the static crystal's bands, which is crude at 10²¹ per cm³. Phonon drag and polarons are left out, and whether the crystal can be so doped or so heated isn't calculated.", "The remaining notes are on the crystal's structure and ground state.", "In an intermetallic compound, boride, carbide or silicide of a transition metal, the gap in r²SCAN can be too wide as well as too narrow."], "caution": "Some of these results are doubtful; see the notes after them.", "structure": {"cell": {"a": 6.069, "c": 12.111}, "sites": [["Nb", "8c", 0, 0, 0.2441], ["Rh", "8d", 0.2461, 0.25, 0.125], ["Ga", "4a", 0, 0, 0], ["Sb", "4b", 0, 0, 0.5]], "relaxed_in": "r²SCAN", "starting_structure": "a calculated one from the Open Quantum Materials Database"}, "values": {"net_doping_per_cm3": [1e+18, 1e+19, 1e+20, 1e+21], "seebeck_coefficient_microvolt_per_K": {"300 K": [485, 290, 122, 48], "600 K": [592, 395, 210, 91], "900 K": [401, 472, 285, 135]}, "seebeck_coefficient_with_scattering_by_density_of_states_microvolt_per_K": {"300 K": [422, 230, 74, -19], "600 K": [517, 321, 136, -6], "900 K": [185, 380, 195, 30]}, "seebeck_coefficient_by_axis_microvolt_per_K": {"a": {"300 K": [485, 290, 122, 45], "600 K": [590, 393, 208, 86], "900 K": [425, 468, 281, 129]}, "c": {"300 K": [485, 291, 123, 71], "600 K": [602, 406, 224, 126], "900 K": [257, 496, 315, 172]}}, "conductivity_over_relaxation_time_1e18_per_ohm_m_s": {"300 K": [0.053, 0.52, 4.8, 31], "600 K": [0.044, 0.44, 4.1, 26], "900 K": [0.042, 0.31, 2.9, 20]}, "conductivity_over_relaxation_time_by_axis_1e18_per_ohm_m_s": {"a": {"300 K": [0.071, 0.7, 6.5, 41], "600 K": [0.058, 0.58, 5.4, 34], "900 K": [0.054, 0.41, 3.8, 26]}, "c": {"300 K": [0.017, 0.17, 1.6, 12], "600 K": [0.015, 0.15, 1.4, 11], "900 K": [0.018, 0.12, 1.1, 8.8]}}, "undoped_seebeck_coefficient_microvolt_per_K": {"600 K": -246, "900 K": -225}, "undoped_seebeck_coefficient_with_scattering_by_density_of_states_microvolt_per_K": {"600 K": -470, "900 K": -361}, "undoped_seebeck_coefficient_by_axis_microvolt_per_K": {"a": {"600 K": -178, "900 K": -184}, "c": {"600 K": -537, "900 K": -390}}, "undoped_conductivity_over_relaxation_time_1e18_per_ohm_m_s": {"600 K": 0.00096, "900 K": 0.035}, "undoped_conductivity_over_relaxation_time_by_axis_1e18_per_ohm_m_s": {"a": {"600 K": 0.0012, "900 K": 0.042}, "c": {"600 K": 0.00054, "900 K": 0.021}}, "undoped_carriers_of_each_sign_per_cm3": {"600 K": 7800000000000000.0, "900 K": 3.6e+17}, "fermi_level_below_the_valence_band_top_eV": {"300 K": [-0.08, -0.02, 0.07, 0.27], "600 K": [-0.22, -0.1, 0.03, 0.23], "900 K": [-0.4, -0.23, -0.05, 0.17]}, "conductivity_mass_in_electron_masses": {"300 K": [0.53, 0.54, 0.58, 0.91], "600 K": [0.64, 0.65, 0.69, 1.1], "900 K": [0.91, 0.91, 0.96, 1.4]}, "seebeck_mass_in_electron_masses": {"300 K": [0.94, 0.94, 0.99, 1.6], "600 K": [1.1, 1.1, 1.1, 1.6], "900 K": [1.3, 1.3, 1.4, 1.8]}, "highest_power_factor_over_relaxation_time_1e10_W_per_m_K2_s": {"300 K": 7.2, "600 K": 22, "900 K": 37}, "doping_at_that_power_factor_per_cm3": {"300 K": 9e+19, "600 K": 7e+20, "900 K": 8e+20}, "seebeck_coefficient_at_that_power_factor_microvolt_per_K": {"300 K": 131, "600 K": 103, "900 K": 147}, "gap_of_these_bands_eV": 0.91}, "ground_state": {"method": "r²SCAN", "program": "dft", "energy_above_hull_meV_per_atom": 3, "magnetic_order": "none"}, "notes_on_the_results": {"notes": ["The bands are r²SCAN's, corrected by a fit to HSE06's own levels at 35 k-points. Near the edges the fit misses a point that is left out of it by about 3 meV, on average.", "The bands have a gap of 0.91 eV, against a gap of 0.51 eV in r²SCAN with spin–orbit coupling. HSE06 was made self-consistent on a thin k-mesh, which can widen a narrow gap by about 0.05 eV.", "Within 0.3 eV of their top, the valence bands have maxima at Γ (one valley, shared by 2 bands).", "The undoped crystal's own electrons and holes change the coefficient by 10 μV/K or more up to 10¹⁸ per cm³ at 900 K, and the second set's often at heavier doping and lower temperature too. Those values hang on the gap, and on giving electrons and holes the same relaxation time.", "The undoped values hang on the gap, and the coefficient above all on the assumption that electrons and holes have the same relaxation time. At 600 K they hold only for a perfect crystal, since a real one's defects can outnumber so few carriers. At 300 K the gap is too wide for the sums to give them."]}, "run_times": {"this_property": ["r²SCAN+SOC single point with band energies, 6 runs (12 atoms, 75 k-points): from 10 s (bands at 11 k-points) to 40 s (bands at 68 k-points) on 16 vCPUs (AMD EPYC), summing to 2.2 min.", "Gaussian-process model of a hybrid's correction to the bands, 3 runs: 1 to 2 s each on 4 vCPUs (AMD EPYC), summing to 5 s.", "HSE06+SOC single point with band energies, 3 runs (12 atoms, 16 k-points, light settings): from 2.4 min (bands at 9 k-points) to 3.0 min (bands at 12 k-points) on 16 vCPUs (AMD EPYC), summing to 8.5 min.", "BoltzTraP2, band interpolation and Boltzmann transport (12 atoms, 30 bands, 128 irreducible k-points): 19 s on 4 vCPUs (AMD EPYC).", "BoltzTraP2, band interpolation and search for valleys (12 atoms, 30 bands, 128 irreducible k-points): 10 s on 4 vCPUs (AMD EPYC).", "Together these used 2.9 vCPU-hours."]}}